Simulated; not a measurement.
{"formula": "K2YGaCl6", "space_group": "R3", "property": "spin–orbit splittings at the band edges", "method": {"name": "r²SCAN with spin–orbit coupling", "program": "dft", "known_error": "In our tests on 11 semiconductors with no atom heavier than tellurium, r²SCAN's split-off energies were typically 5% under the measured ones (in Carrier and Wei, arXiv:cond-mat/0403409), while its gaps are usually too narrow, and its spin splittings have had only one test against measurement (Sakano et al., arXiv:1205.3005)."}, "notes": ["The bands, and so the gap, were made self-consistent with spin–orbit coupling, with no atom moved.", "Coordinates of k are in the reciprocal axes of the conventional cell.", "The remaining notes are on the crystal's structure and ground state.", "The gap of a halide in r²SCAN+rVV10 is typically 25 to 35% too narrow, by our tests."], "values": {"r²SCAN_gap_without_the_coupling_eV": 4.01, "r²SCAN_gap_with_the_coupling_eV": 4.0, "valence_top_at": "zone-boundary point k = (0, 0, 1.5)", "conduction_bottom_at": "near k = (0.5, −0.04, 0.42)", "valence_spin_splitting_meV": 0, "valence_spin_splitting_coefficient_α_eV_Å": "under 0.05", "conduction_spin_splitting_meV": 8, "conduction_spin_splitting_coefficient_α_eV_Å": 0.11}, "structure": {"cell": {"a": 7.576, "c": 18.361}, "sites": [["K", "3a", 0, 0, 0], ["K", "3a", 0, 0, 0.488], ["Y", "3a", 0, 0, 0.7107], ["Ga", "3a", 0, 0, 0.2187], ["Cl", "9b", 0.0136, 0.4069, 0.4529], ["Cl", "9b", 0.0772, 0.7051, 0.2894]], "relaxed_in": "r²SCAN+rVV10", "starting_structure": "a calculated one from the Alexandria database"}, "ground_state": {"method": "r²SCAN+rVV10", "program": "dft", "energy_above_hull_meV_per_atom": 98, "magnetic_order": "none"}, "notes_on_the_results": {"notes": ["Without the coupling, neither edge is a threefold level that lies clear of the other bands, so no split-off energy is given.", "Spins at the valence edge: the band's two branches lie within 1 meV of each other. Near the zone-boundary point k = (0, 0, 1.5) they have no splitting that is linear in k, or one with a coefficient under 0.05 eV Å. The fit gives about 0.018, which is too small to be resolved here.", "Spins at the conduction edge: the band's two branches lie 8.2 meV apart. The edge lies 0.049 Å⁻¹ from the zone-boundary point k = (0.5, 0, 0.5), where time reversal makes them meet, and 1.4 meV lower than the band there. Near that point they part by 2αk, with a linear coefficient α of 0.11 eV Å roughly along [2 3 0], 0.07 roughly along [2 −1 −1], and next to nothing at right angles to both. The spins mix Rashba's pattern with a radial one. Their component along any one axis makes up at most 66% of their squared length, with each direction of k weighted by its splitting squared. The points that are equivalent to it, or nearly, have other axes, and over them all the share is 39%. Rashba's pattern makes up 82% of the spins' squared length, with the same weights."]}, "run_times": {"this_property": ["r²SCAN single point, 2 runs (10 atoms): 7 s (3×3×3 k-mesh) and 21 s (5×5×5 k-mesh) on 4 vCPUs (Intel Xeon).", "r²SCAN single point with band energies, 2 runs (10 atoms, 3×3×3 k-mesh): 11 s (bands at 10 k-points) and 23 s (bands at 42 k-points) on 4 vCPUs (Intel Xeon).", "r²SCAN+SOC single point with band energies (10 atoms, 3×3×3 k-mesh, with a search for the band edges over many further k-points): 19 s on 16 vCPUs (Intel Xeon).", "Together these used 9.2 vCPU-minutes."]}}